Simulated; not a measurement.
{"formula": "KNa2BO3", "space_group": "Pmmn", "property": "point defect", "of": {"defect": "Si on B's site"}, "method": {"name": "r²SCAN supercell at one k-point, searched from several starting structures in PBEsol, corrected for its size, and set against HSE06's band edges", "program": "VASP 6.6.1, with our DFT code for the band edges and the permittivity, and pydefect 0.10.1 for the correction", "known_error": "Twenty donors' levels were 0.15 eV from measured ones on average, but the seven deeper than 0.1 eV were 0.4 off and the worst 1.4; formation energies were 0.5 eV off for Schottky and Frenkel pairs, nearly all in halides, and a like calculation of neutral oxygen vacancies was 0.8 eV off."}, "notes": ["Charges from +1 to −1 were calculated, in a supercell of 56 atoms whose images lie 9.9 Å apart. There, at one mean-value k-point, away from Γ, VASP relaxed nine defect structures with PBEsol, and then, with r²SCAN, the best at each charge that the defect held. A relaxation stops, often at its first step in the second functional, once it is predicted to gain under 4 meV more in the first or 8 meV in the second, and that gain is counted. One that runs out of steps may have up to 50 meV left. The size correction (after Kumagai and Oba) uses a static permittivity of 6.1 to 6.6 by axis.", "The remaining notes are on the crystal's structure and ground state.", "The gap in r²SCAN is typically 20 to 30% too narrow, by our tests."], "caution": "Some of these results are doubtful; see the notes after them.", "values": {"host_band_gap_eV": 4.68, "stable_charges": [1, 0, -1], "transition_levels": [{"charges": "+1/0", "above_valence_band_eV": 2.34, "below_conduction_band_eV": 2.33}, {"charges": "0/-1", "above_valence_band_eV": 3.94, "below_conduction_band_eV": 0.74}], "formation_energy_with_fermi_level_at_valence_band_top_eV": {"+1": -0.56, "0": 1.79, "-1": 5.73}, "formation_energy_with_fermi_level_in_mid_gap_eV": 1.78, "growth_for_these_energies": {"favours_the_defect": "most", "chemical_potentials_from_elements_at_0_K_eV": {"Si": -0.53, "B": -0.12}, "in_equilibrium_with": ["solid NaB₃ (structure by analogy)", "solid Na₄SiO₄ from the Materials Project", "solid K₂Na₂SiO₄ (structure by analogy)", "solid K₆Si₂O₇ from the Materials Project"]}, "unpaired_electrons": {"+1": 0, "0": 1, "-1": 0}, "capture_of_a_carrier": {"charge_before": 0, "captures": "hole", "zero_phonon_line_eV": 2.34, "relaxation_energy_eV": 1.78, "mean_phonon_energy_meV": 56, "huang_rhys_factor": 31.7, "classical_barrier_to_nonradiative_capture_eV": 0.05, "emission_peak_if_radiative_eV": null, "emission_width_at_300_K_eV": null}}, "structure": {"origin_choice": 2, "cell": {"a": 5.581, "b": 5.983, "c": 5.55}, "sites": [["K", "2a", 0.25, 0.25, 0.0779], ["Na", "4e", 0.25, 0.5208, 0.6255], ["B", "2b", 0.25, 0.75, 0.2041], ["O", "2b", 0.25, 0.75, 0.9558], ["O", "4f", 0.5371, 0.25, 0.6648]], "relaxed_in": "r²SCAN", "starting_structure": "a measured one from the Crystallography Open Database"}, "ground_state": {"method": "r²SCAN", "program": "our DFT code", "energy_above_hull_meV_per_atom": 0, "magnetic_order": "none"}, "notes_on_the_results": {"notes": ["Aligned by the mean electrostatic potential, HSE06's valence-band top lies 0.83 eV below r²SCAN's, and its conduction-band bottom 0.20 eV above r²SCAN's, whose gap is 3.65 eV with the supercell's settings. Unless it is said below, a deep level stays put while those edges move, so its depth changes by that edge's shift.", "At a charge of +1, it has 3 O at 1.56 Å, where B had 3 O at 1.39 Å. At a charge of 0, with one unpaired electron and 91% of the atoms' spin on one Si, one K and three O, it has 3 O at 1.62 Å, where B had 3 O at 1.39 Å, and lies 0.3 Å off the site. At a charge of −1, it has 3 O at 1.66 to 1.69 Å, where B had 3 O at 1.39 Å, and lies 0.4 Å off the site.", "At a charge of 0 the defect can capture a hole from the valence-band top, which frees 2.34 eV. The atoms then move, by 3.0 amu^½ Å in mass-weighted distance, and give 1.78 eV to phonons, so the emission peaks at 0.57 eV. Of that relaxation, 0.52 eV is the correction for the cell's size, mostly for the ions' polarisation beyond it. The motion and its forces are only those within the cell. By the forces that set off that motion, the phonons' mean energy is 56 meV, and so the Huang–Rhys factor is 32. That makes the band 0.74 eV wide at half its height in the cold, and 0.83 eV at 300 K. The two states' parabolas cross 0.05 eV up, which is the classical barrier to capture without light. Any error in HSE06's gap passes into these energies. Stiff modes rule the phonons' mean energy, so the Huang–Rhys factor is a lower bound. By these energies so much of what the capture frees goes to phonons that it would hardly give light, so its peak and width are only for information. The hole is taken from its band's edge, though by this method it first traps itself in this crystal, by 0.76 eV, which would lower the zero-phonon line by as much. In our tests in GaN, this method's emission peaks were 0.15 to 0.9 eV too low.", "O₂ is taken as no richer than at 1000 K and 1 bar, and all else is at 0 K. With the Fermi level less than 0.56 eV above the valence-band top its energy is below zero, so it would form until it had pushed the Fermi level back. The supercell's shape and volume were held, and the strain around this Si reaches its images, so the formation energies may be too high or too low.", "Only the nearest neighbours are listed, so longer bonds may be left out. HSE06 often makes so wide a gap too narrow, by a few tenths of an eV or, in the widest, by over 2 eV, so levels may lie further from one edge or both than is given, and one just inside the true gap may be missed. The edges' error also passes into the formation energies of charged states, and of those with a shallow or localised carrier."]}, "run_times": {"this_property": ["Our DFT code, r²SCAN single point (14 atoms, 54 k-points): 7 s on 4 vCPUs (AMD EPYC).", "Our DFT code, HSE06 single point (14 atoms, 36 k-points): 19 s on 16 vCPUs (AMD EPYC).", "Our DFT code, r²SCAN single point with band energies (14 atoms, 108 k-points, bands at 4 k-points): 9 s on 4 vCPUs (AMD EPYC).", "Our DFT code, r²SCAN DFPT Γ-point phonons, permittivity and Born charges with their ground state (14 atoms, 54 k-points, further k-points of its own for the field's response): 24 s on 16 vCPUs (AMD EPYC).", "pydefect, finite-size charge corrections, 10 runs: 2 to 3 s each on 4 vCPUs (AMD EPYC), summing to 21 s.", "Its runs, timed or not, include those on the perfect crystal, and any on an element, but not those behind its hull of competing phases."]}}